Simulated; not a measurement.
{"formula": "Ag6TaVS8", "space_group": "P-4m2", "property": "Seebeck coefficient against doping and temperature", "of": {"carriers": "electrons"}, "method": {"name": "Boltzmann equation at a constant relaxation time, on HSE06's bands with spin–orbit coupling, as our own script fitted them to its levels and r²SCAN's", "program": "The DFT code and BoltzTraP2 26.3.1", "known_error": "In our tests on 16 doped crystals with gaps under 1 eV in r²SCAN, it missed 66 measured coefficients by 20 μV/K in the median, and nine in ten by under 70. Our checks add no k-points between the lines that a note describes, so a value can occasionally be off by several times what they show, above all where many bands cross near an edge, as in a supercell."}, "notes": ["Each mass is that of one parabolic band with as many electrons and the same conductivity or Seebeck coefficient.", "The values without an axis are for grains of all orientations side by side.", "While one sign of carrier conducts, the coefficient depends on how the relaxation time changes with energy, and not on its length. The second set of values has scattering in proportion to the density of states, which in doped crystals missed measurements by more, nearly always falling short, and sometimes had the wrong sign.", "The highest power factor is sought among the dopings of 10¹⁷ to 10²¹ per cm³ that give the coefficient the carriers' own sign, and leave the Fermi level within 0.5 eV of the gap.", "Doping only moves the Fermi level in the static crystal's bands, which is crude at 10²¹ per cm³. Phonon drag and polarons are left out, and whether the crystal can be so doped or so heated isn't calculated.", "The remaining notes are on the crystal's structure and ground state.", "r²SCAN+rVV10 puts Cu's and Ag's filled d levels too high, so such a compound's gap is typically 0.6 to 1.1 eV too narrow, and can close."], "structure": {"cell": {"a": 8.437, "c": 5.973}, "sites": [["Ag", "1a", 0, 0, 0], ["Ag", "1b", 0.5, 0.5, 0], ["Ag", "4i", 0.2479, 0.2479, 0.5], ["Ta", "1c", 0.5, 0.5, 0.5], ["V", "1d", 0, 0, 0.5], ["S", "4j", 0.2159, 0, 0.2827], ["S", "4k", 0.2738, 0.5, 0.2752]], "relaxed_in": "r²SCAN+rVV10", "starting_structure": "a calculated one from the Open Quantum Materials Database"}, "values": {"net_doping_per_cm3": [1e+18, 1e+19, 1e+20, 1e+21], "seebeck_coefficient_microvolt_per_K": {"300 K": [-716, -518, -321, -124], "600 K": [-756, -557, -358, -154], "900 K": [-770, -572, -373, -168]}, "seebeck_coefficient_with_scattering_by_density_of_states_microvolt_per_K": {"300 K": [-627, -430, -239, -87], "600 K": [-717, -518, -321, -127], "900 K": [-747, -551, -352, -152]}, "seebeck_coefficient_by_axis_microvolt_per_K": {"a": {"300 K": [-699, -501, -307, -131], "600 K": [-758, -560, -362, -161], "900 K": [-774, -576, -377, -173]}, "c": {"300 K": [-726, -528, -329, -120], "600 K": [-754, -555, -356, -150], "900 K": [-767, -569, -370, -164]}}, "conductivity_over_relaxation_time_1e18_per_ohm_m_s": {"300 K": [0.006, 0.059, 0.58, 5.1], "600 K": [0.0039, 0.039, 0.39, 3.4], "900 K": [0.0028, 0.028, 0.27, 2.4]}, "conductivity_over_relaxation_time_by_axis_1e18_per_ohm_m_s": {"a": {"300 K": [0.0034, 0.034, 0.32, 2.6], "600 K": [0.0022, 0.022, 0.21, 1.9], "900 K": [0.0016, 0.016, 0.15, 1.4]}, "c": {"300 K": [0.011, 0.11, 1.1, 10], "600 K": [0.0074, 0.074, 0.73, 6.4], "900 K": [0.0052, 0.052, 0.51, 4.5]}}, "undoped_seebeck_coefficient_microvolt_per_K": {"900 K": 953}, "undoped_seebeck_coefficient_with_scattering_by_density_of_states_microvolt_per_K": {"900 K": 1035}, "undoped_seebeck_coefficient_by_axis_microvolt_per_K": {"a": {"900 K": 1037}, "c": {"900 K": 820}}, "undoped_conductivity_over_relaxation_time_1e18_per_ohm_m_s": {"900 K": 0.00016}, "undoped_conductivity_over_relaxation_time_by_axis_1e18_per_ohm_m_s": {"a": {"900 K": 0.00015}, "c": {"900 K": 0.00019}}, "undoped_carriers_of_each_sign_per_cm3": {"900 K": 5500000000000000.0}, "fermi_level_above_the_conduction_band_bottom_eV": {"300 K": [-0.15, -0.09, -0.03, 0.05], "600 K": [-0.36, -0.24, -0.12, 0.01], "900 K": [-0.59, -0.41, -0.23, -0.04]}, "conductivity_mass_in_electron_masses": {"300 K": [4.7, 4.7, 4.8, 5.5], "600 K": [7.2, 7.2, 7.3, 8.3], "900 K": [10, 10, 10, 12]}, "seebeck_mass_in_electron_masses": {"300 K": [5.6, 5.6, 5.6, 4.7], "600 K": [3.8, 3.8, 3.7, 3.2], "900 K": [2.8, 2.8, 2.8, 2.4]}, "highest_power_factor_over_relaxation_time_1e10_W_per_m_K2_s": {"300 K": 9.2, "600 K": 8.7, "900 K": 7.1}, "doping_at_that_power_factor_per_cm3": {"300 K": 5e+20, "600 K": 6e+20, "900 K": 7e+20}, "seebeck_coefficient_at_that_power_factor_microvolt_per_K": {"300 K": -184, "600 K": -200, "900 K": -203}, "gap_of_these_bands_eV": 1.84}, "ground_state": {"method": "r²SCAN+rVV10", "program": "dft", "energy_above_hull_meV_per_atom": 46, "magnetic_order": "none"}, "notes_on_the_results": {"notes": ["The bands are r²SCAN's, corrected by a fit to HSE06's own levels at 35 k-points. Near the edges the fit misses a point that is left out of it by about 3 meV, on average.", "The bands have a gap of 1.84 eV, against a gap of 0.97 eV in r²SCAN with spin–orbit coupling.", "Within 0.3 eV of their bottom, the conduction bands have minima at M (one valley) and at M (one valley, in one spin–orbit branch, 0.04 eV higher). Valleys with a barrier of under 15 meV between them count as one. Where the coupling parts the spins, a valley that is named for a point may lie beside it. Where two bands cross, the interpolation can make the crossing look like a valley.", "The sums count the calculated bands' states within 1.2 eV of the band edges, with BoltzTraP2's limit on the Fermi function's argument (fd._FD_XMAX) set to 60. For the second set, our script finds the mean squared velocity at each energy in bins of 0.005 meV, on up to eight randomly shifted k-meshes.", "BoltzTraP2 interpolated the bands from 370 k-points that symmetry leaves distinct, and misses further points near the edges by about 1 meV. The crystal's lattice planes lie up to 8.4 Å apart, so each k-point near a band edge was put on a line of 20 across the zone, at right angles to those planes. As a check, the sums were repeated with lines of half as many, with other random shifts. That changes the given tables of Seebeck coefficients and conductivities by 5% or less, with a coefficient's size taken as at least 86 μV/K and at most 500.", "The undoped values hang on the gap, and the coefficient above all on the assumption that electrons and holes have the same relaxation time. At 900 K they hold only for a perfect crystal, since a real one's defects can outnumber so few carriers. At 300 and 600 K so few carriers cross the gap that they aren't given."]}, "run_times": {"this_property": ["r²SCAN single point, 2 runs (16 atoms): 15 s (24 k-points) and 42 s (175 k-points) on 4 vCPUs (AMD EPYC).", "r²SCAN single point with band energies (16 atoms, 24 k-points, bands at 59 k-points): 20 s on 16 vCPUs (AMD EPYC).", "r²SCAN single point with band energies (16 atoms, 24 k-points, bands at 24 k-points): 28 s on 4 vCPUs (AMD EPYC).", "r²SCAN+SOC single point with band energies, 5 runs (16 atoms, 24 k-points): from 30 s (bands at 9 k-points) to 2.1 min (bands at 67 k-points) on 16 vCPUs (Intel Xeon), summing to 5.9 min.", "Gaussian-process model of a hybrid's correction to the bands, 3 runs: 1 to 2 s each on 4 vCPUs (AMD EPYC), summing to 5 s.", "HSE06+SOC single point with band energies, 3 runs (16 atoms, 8 k-points, light settings): from 3.4 min (bands at 9 k-points) to 4.0 min (bands at 12 k-points) on 32 vCPUs (Intel Xeon), summing to 11 min.", "r²SCAN+SOC single point with band energies, 4 runs (16 atoms, 24 k-points): from 1.8 min to 3.7 min (both of those: bands at 68 k-points) on 16 vCPUs (Intel Xeon), summing to 11 min.", "BoltzTraP2, band interpolation and Boltzmann transport, 2 runs (16 atoms, 26 bands): 19 s (370 irreducible k-points) and 19 s (160 irreducible k-points) on 4 vCPUs (AMD EPYC).", "BoltzTraP2, band interpolation and search for valleys (16 atoms, 26 bands, 106 irreducible k-points): 3 s on 4 vCPUs (AMD EPYC).", "Together these used 11 vCPU-hours."]}}